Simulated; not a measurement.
{"formula": "C14H18N4Se2", "space_group": "P-1", "property": "relaxed structure and formation energy", "method": {"name": "r²SCAN+rVV10", "program": "dft", "known_error": "On molecular and organic crystals with hydrogen in our tests, none with a Hubbard U, it put 14 formation energies 0.1 eV per atom below their measured enthalpies, and made volumes 5% too small, on average. Its competing phases and elements may have used any of our builds. Put on one zero, their energies agreed within 0.13 meV per atom in nine of ten, but about one magnetic run in fifty ended in another state."}, "notes": ["The hull is built from a list of measured and predicted phases of these elements, in the same method. Most of those were relaxed by a learned potential and then loosely by DFT, which in a few left the potential's cell as it was.", "The formation energy leaves out zero-point energy, which matters with so much hydrogen.", "The cohesive energy is relative to free atoms, and not to free molecules.", "An organic compound can lie far above the hull and still keep, since its bonds change only over high barriers.", "The groups are judged by their atoms' distances, and leave out bonds to metals.", "A label such as C1 counts that element's sites, in the structure's order.", "The formation energy is relative to graphite, H₂ molecules, N₂ molecules and trigonal Se.", "Our list of phases has no other structure of this formula, so none was compared.", "In a crystal of molecules, the gap in r²SCAN+rVV10 was typically 35 to 45% narrower than by G₀W₀ in our tests."], "caution": "Some of these results are doubtful; see the notes after them.", "values": {"formation_energy_eV_per_atom": -0.024, "energy_above_hull_meV_per_atom": 187, "cohesive_energy_eV_per_atom": 4.62, "band_gap_eV": 2.68, "gap_is_direct": true, "least_direct_gap_eV": 2.68, "density_g_per_cm3": 1.85, "volume_Å3_per_atom": 9.46, "magnetic_order": "none", "covalent_groups_of_non_metals_per_formula_unit": {"C14H18N4Se2": 1}, "dimensions_of_bonding": 0, "is_polar": false, "nearest_neighbours_Å": {"C–H": 1.08, "C–N": 1.33, "C–Se": 1.93}, "neighbours": {"C1, C2, C4 and C6": "1 H at 1.08 Å and 2 C at 1.38 to 1.41 Å (C–C–C 118 to 119°)", "C3 and C8": "1 N at 1.35 to 1.36 Å and 2 C at 1.41 Å", "C5 and C9": "1 H at 1.09 Å, 1 N at 1.34 Å and 1 C at 1.38 Å (N–C–C 125°)", "C7 and C10": "1 N at 1.33 Å, 1 C at 1.38 Å (N–C–C 126°) and 1 Se at 1.93 to 1.94 Å", "C11, C12, C13 and C14": "3 H at 1.09 to 1.10 Å and 1 N at 1.45 Å", "H1, H2, H3, H4, H5, H6, H7, H8, H9, H10, H11, H12, H13, H14, H15, H16, H17 and H18": "1 C at 1.08 to 1.10 Å", "N1 and N3": "2 C at 1.33 to 1.34 Å (115° apart)", "N2 and N4": "3 C at 1.35 to 1.45 Å", "Se1 and Se2": "1 C at 1.93 to 1.94 Å and 1 Se at 2.31 Å (C–Se–Se 104 to 105°)"}, "lowest_mixture_of_other_formulas": [{"formula": "NH3", "space_group": "P2_13", "share_of_atoms": 0.337, "formation_energy_eV_per_atom": -0.365, "structure_is_from": "the Materials Project"}, {"formula": "C", "share_of_atoms": 0.334}, {"formula": "CH4", "space_group": "I-43m", "share_of_atoms": 0.171, "formation_energy_eV_per_atom": -0.258, "structure_is_from": "the Materials Project"}, {"formula": "(NH4)2Se5", "space_group": "P2_1/c", "share_of_atoms": 0.158, "formation_energy_eV_per_atom": -0.278, "structure_is_by_analogy": true}], "energy_above_that_mixture_meV_per_atom": 187}, "structure": {"cell": {"a": 8.406, "b": 8.504, "c": 10.561, "alpha": 88.05, "beta": 72.48, "gamma": 86.99}, "sites": [["C", "2i", -0.0583, 0.2201, 0.0228], ["C", "2i", -0.0119, 0.4086, 0.8421], ["C", "2i", 0.1252, 0.6823, 0.061], ["C", "2i", 0.0847, 0.2121, 0.3902], ["C", "2i", 0.0534, 0.0219, 0.7028], ["C", "2i", 0.1107, 0.9558, 0.2969], ["C", "2i", 0.0774, 0.7806, 0.6159], ["C", "2i", 0.1861, 0.0748, 0.3459], ["C", "2i", 0.1102, 0.2209, 1.0082], ["C", "2i", 0.1547, 0.394, 0.8354], ["C", "2i", 0.3548, 0.5736, 0.1364], ["C", "2i", 0.399, 0.7903, 0.9637], ["C", "2i", 0.4056, 0.1756, 0.4211], ["C", "2i", 0.4531, 0.9258, 0.2943], ["H", "2i", 0.0518, 0.5134, 0.2266], ["H", "2i", 0.1368, 0.8515, 0.8992], ["H", "2i", 0.1311, 0.3106, 0.4283], ["H", "2i", 0.1111, 0.1146, 0.7396], ["H", "2i", 0.1777, 0.8463, 0.2613], ["H", "2i", 0.1611, 0.1485, 0.0749], ["H", "2i", 0.3238, 0.4518, 0.128], ["H", "2i", 0.3039, 0.6062, 0.2412], ["H", "2i", 0.351, 0.9114, 0.9884], ["H", "2i", 0.4101, 0.7724, 0.8592], ["H", "2i", 0.3315, 0.1765, 0.526], ["H", "2i", 0.3984, 0.2949, 0.3802], ["H", "2i", 0.4471, 0.9011, 0.1951], ["H", "2i", 0.4196, 0.82, 0.357], ["H", "2i", 0.4898, 0.5809, 0.108], ["H", "2i", 0.5224, 0.7757, 0.9773], ["H", "2i", 0.4185, 0.0488, 0.7142], ["H", "2i", 0.4641, 0.8539, 0.5871], ["N", "2i", 0.1511, 0.8928, 0.6589], ["N", "2i", 0.2908, 0.6772, 0.0496], ["N", "2i", 0.2201, 0.305, 0.915], ["N", "2i", 0.3462, 0.0623, 0.3482], ["Se", "2i", 0.2072, 0.5903, 0.5446], ["Se", "2i", 0.3266, 0.5077, 0.7073]], "relaxed_in": "r²SCAN+rVV10", "before_relaxation": {"source": "a measured one from the Crystallography Open Database", "space_group": "P-1", "cell": {"a": 8.524, "b": 8.536, "c": 10.749, "alpha": 83.93, "beta": 79.36, "gamma": 85.14}, "sites": [["C", "2i", 0.0263, 0.2363, 0.0051], ["C", "2i", 0.0399, 0.411, 0.8143], ["C", "2i", 0.0561, 0.6704, 0.0819], ["C", "2i", 0.0756, 0.1998, 0.3921], ["C", "2i", 0.0767, 0.0087, 0.7046], ["C", "2i", 0.0857, 0.9656, 0.2883], ["C", "2i", 0.0869, 0.7864, 0.6074], ["C", "2i", 0.1701, 0.0726, 0.3385], ["C", "2i", 0.1904, 0.2301, 0.9858], ["C", "2i", 0.2039, 0.3921, 0.8054], ["C", "2i", 0.3017, 0.553, 0.1505], ["C", "2i", 0.3158, 0.7534, 0.9639], ["C", "2i", 0.4053, 0.1618, 0.3999], ["C", "2i", 0.4291, 0.9326, 0.271], ["H", "2i", 0.0071, 0.523, 0.2477], ["H", "2i", 0.0315, 0.8221, 0.9234], ["H", "2i", 0.1237, 0.2764, 0.4281], ["H", "2i", 0.1294, 0.0835, 0.7387], ["H", "2i", 0.141, 0.8767, 0.2499], ["H", "2i", 0.242, 0.168, 0.0472], ["H", "2i", 0.27, 0.4458, 0.1478], ["H", "2i", 0.2738, 0.5828, 0.2379], ["H", "2i", 0.2773, 0.8649, 0.9627], ["H", "2i", 0.3079, 0.7137, 0.8831], ["H", "2i", 0.3622, 0.1472, 0.4911], ["H", "2i", 0.3828, 0.2717, 0.3679], ["H", "2i", 0.4041, 0.9292, 0.186], ["H", "2i", 0.4076, 0.8315, 0.3211], ["H", "2i", 0.4174, 0.5563, 0.1215], ["H", "2i", 0.4276, 0.7424, 0.9758], ["H", "2i", 0.4577, 0.048, 0.7362], ["H", "2i", 0.4788, 0.8633, 0.6143], ["N", "2i", 0.1679, 0.887, 0.6538], ["N", "2i", 0.2184, 0.6627, 0.068], ["N", "2i", 0.2832, 0.3051, 0.8871], ["N", "2i", 0.3309, 0.058, 0.3333], ["Se", "2i", 0.2009, 0.6079, 0.5258], ["Se", "2i", 0.3547, 0.4951, 0.6705]]}}, "measured": ["The calculation began from the structure of COD 1517759 (Inorganica Chimica Acta 404, 160, 2013)."], "notes_on_the_results": {"notes": ["DFT reaches this structure both by itself and after a learned potential has taken the relaxation's first steps. No distortion of lower symmetry was looked for, except any that an order of spins or orbitals brings, so the crystal may be unstable against one.", "The crystal's relaxation moved far from the starting structure.", "Its volume ends 6% smaller than in the measured structure from which it began. The calculation leaves out thermal and zero-point expansion.", "The strongest bonds, judged by their lengths, form separate C₁₄H₁₈N₄Se₂ groups, and the shortest contact between those is H–H at 2.24 Å. Between atoms other than H it is C–N at 3.33 Å.", "No moments survive from a start with parallel spins.", "The band gap is direct, at the zone-boundary point k = (0.5, 0, 0). Here k is in the reciprocal axes of the conventional cell."]}, "run_times": {"relaxation_and_ground_state": ["The learned potential PET-MAD, first guess at the structure, which DFT may not use (76 atoms): 86 s on 4 vCPUs (AMD EPYC).", "r²SCAN+rVV10 single point, 2 runs (76 atoms, 18 k-points, spin-polarised): 17 to 34 s each on 16 vCPUs.", "r²SCAN+rVV10 relaxation, 6 runs (76 atoms): from 20 s (18 k-points, 2 steps) to 79 s (18 k-points, 23 steps) on 16 vCPUs, summing to 3.8 min.", "r²SCAN+rVV10 single point with band energies, 2 runs (76 atoms, 18 k-points): 34 s (bands at 24 k-points) and 47 s (bands at 68 k-points) on 16 vCPUs (Intel Xeon).", "Together these used 1.7 vCPU-hours."]}}